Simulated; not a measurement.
{"material": "amorphous SiO₂/largely crystalline HfO₂ with an oxide layer of 50% Cs and 50% Nb", "family": "dipole layers between amorphous silica and largely crystalline hafnia", "design": {"dopant": "Cs", "codopant": "Nb", "share": 50}, "added_cations_1e14_per_cm2": {"Cs": 3.63, "Nb": 3.63}, "method": "Learned potentials made this structure. NEP89 quenched the two films, and PET-MAD relaxed them, and then, with every mass set to 25 u, melted the middle of the stack at 5000 K, held it at 3200 K for 4.5 ps, cooled it to 1400 K in 9 ps and then to 100 K, and relaxed it. r²SCAN at 500 eV (PAW, Γ point, dipole correction) then relaxed it for up to 12 steps, towards 0.12 eV/Å. Atoms tagged 0 stayed where the potentials put them, and those tagged 2 moved as one body. The undoped stacks' and crystalline oxides' values were calculated beforehand in the DFT code, with the same PAW files. A threshold shift is the vacuum step of a blank, which is the same stack with a layer of HfO₂, less this stack's.", "check_against_measurements": "This method missed its check: for six elements, differences between mean shifts were 0.32 V off, where 0.25 was allowed and predicting no change gives 0.44. That supports a large change's direction, and not its size. The other quantities are unchecked. No measured shift was compared for Cs. No measured shift was compared for Nb.", "limits": "There is no silicon channel, gate metal or fixed charge, and the layer was put at the interface by hand. The potentials have no explicit long-range electrostatics. PET-MAD's energies favour large dipoles more than r²SCAN's do, so it probably exaggerates differences between layers. The slab's free faces can set its gap. The melt's height is fixed by an assumed volume for each oxide, which the added thickness mostly repeats.", "note": "This is one small glass. Its step scatters from glass to glass by 0.6 to 1.2 V, depending on the layer, so only the mean of many is a prediction. A state's shares are as the DFT code divides it among the atoms, and another division would give other shares.", "zero_of_the_shifts": "The blank only adds HfO₂ to HfO₂, which should shift nothing, yet its vacuum step lies 0.26 ± 0.05 V from that of the stack with no layer, for an unknown cause. So the zero of these shifts is unsure by about that much, and those from the blank were mostly more negative than the measured ones.", "threshold_shift_of_all_cells_V": {"mean": -1.12, "standard_error": 0.103, "cells": 126, "mean_from_the_stack_with_no_layer": -0.86}, "r2SCAN": {"vacuum_step_hafnia_less_silica_eV": -0.906, "slab_gap_eV": 3.064, "highest_filled_state_shares": {"Si": 0.05, "O": 0.94, "Hf": 0.0, "Nb": 0.0, "Cs": 0.01}, "lowest_empty_state_shares": {"Si": 0.0, "O": 0.33, "Hf": 0.05, "Nb": 0.62, "Cs": 0.0}, "threshold_shift_V": -0.513, "largest_force_left_eV_per_angstrom": 0.115, "dopants": {"Cs": {"effective_coordination_number": 6.35, "oxygen_bond_angstrom": 3.151, "share_of_its_oxygens_on_Si": 0.57, "share_of_its_oxygens_on_Hf": 0.39}, "Nb": {"effective_coordination_number": 4.75, "oxygen_bond_angstrom": 1.931, "share_of_its_oxygens_on_Si": 0.26, "share_of_its_oxygens_on_Hf": 0.63}}, "Si_O_Si_bridges": 44, "oxygens_on_one_Si": 8, "O_O_bonds": 0}, "structure_from_the_learned_potentials": {"cell_angstrom": [10.5, 10.5, 30.0], "elements": "Si O O Si Si Si Si O O Si Si O Si O O O O O O Si O O Si O O O O Si O Si O Si O O O O O O Si O O O Si O Si O Si Si O Si O Si Si O O Si O O O O O O O Si O Si O O O O O O O O O Hf Hf Hf O O O Hf O Hf O Hf O Hf Hf Hf O O O Hf O O Hf Hf O O Hf Hf O O O Hf O O Hf O O Hf O O O O O Hf Hf O O Hf O O Hf O O Hf Hf O O O O O O O O O O O Hf O O O Nb O Nb O O Nb O Cs O O O Cs O O Cs O O Nb O Cs", "tags": "00011000001101010111011001100101111101110100111110001101111001001010101012121222221222212211211211212121112211121121212211221222211121121121112211111111111111111111", "positions_angstrom": [[0.76, 0.581, 5.843], [4.452, 4.374, 8.009], [8.65, 3.185, 6.732], [3.728, 4.372, 12.16], [10.174, 3.567, 10.186], [4.683, 7.5, 6.543], [5.706, 1.906, 5.936], [0.191, 9.733, 6.55], [2.17, 0.05, 5.191], [8.631, 1.666, 6.143], [6.454, 7.081, 10.612], [4.856, 7.008, 10.282], [9.533, 9.768, 7.693], [5.111, 4.834, 12.831], [4.379, 6.017, 5.93], [0.996, 7.432, 11.515], [1.183, 1.844, 6.769], [0.928, 10.151, 11.384], [7.076, 3.07, 12.58], [7.911, 2.091, 11.561], [5.341, 3.475, 5.671], [5.395, 10.079, 9.446], [6.748, 4.776, 12.814], [3.704, 10.429, 7.446], [3.813, 7.754, 7.899], [4.919, 10.275, 12.163], [0.591, 4.71, 10.939], [9.352, 4.511, 7.336], [2.787, 3.875, 6.032], [1.619, 5.987, 11.031], [4.206, 8.718, 5.552], [6.075, 2.924, 16.633], [9.992, 10.128, 9.256], [6.027, 4.378, 17.371], [5.018, 2.906, 15.385], [6.845, 1.002, 10.973], [7.197, 1.58, 5.393], [6.726, 8.642, 11.163], [3.603, 3.411, 9.104], [6.992, 5.877, 11.545], [8.646, 0.603, 7.386], [8.756, 3.302, 10.91], [1.56, 3.396, 6.98], [2.054, 3.38, 8.525], [3.526, 7.451, 9.462], [2.669, 5.63, 12.213], [1.881, 8.841, 11.514], [3.86, 10.071, 13.41], [2.853, 8.744, 10.196], [7.62, 7.162, 7.691], [9.89, 1.242, 5.15], [4.726, 0.668, 8.476], [5.982, 10.107, 10.974], [3.143, 3.222, 13.069], [8.622, 8.436, 7.688], [10.341, 0.555, 10.581], [7.229, 6.882, 9.211], [3.965, 1.832, 9.328], [3.827, 4.029, 10.569], [9.582, 4.357, 8.932], [0.354, 4.46, 6.701], [9.163, 0.946, 11.716], [4.675, 0.869, 5.216], [4.265, 4.461, 6.385], [7.506, 5.268, 14.085], [3.661, 10.243, 5.821], [2.391, 6.268, 9.62], [8.454, 5.859, 7.107], [2.823, 8.904, 12.844], [5.608, 1.663, 7.553], [0.332, 2.062, 10.1], [6.298, 7.531, 6.804], [4.993, 3.186, 19.465], [6.496, 1.521, 24.848], [5.821, 8.747, 17.317], [5.058, 1.52, 23.322], [0.792, 1.516, 19.555], [10.313, 5.015, 23.318], [6.17, 10.268, 23.035], [8.941, 5.014, 24.786], [3.644, 6.775, 22.842], [10.308, 1.519, 23.319], [9.978, 8.44, 21.17], [5.056, 8.521, 23.327], [3.642, 10.273, 22.839], [7.643, 10.268, 24.42], [8.902, 3.259, 22.834], [3.363, 6.804, 20.695], [7.646, 6.767, 24.42], [7.647, 3.264, 24.418], [1.933, 6.716, 19.158], [1.976, 3.33, 19.224], [3.685, 8.525, 24.8], [0.83, 5.057, 19.624], [2.244, 5.045, 21.059], [8.896, 6.769, 22.835], [3.334, 10.249, 20.671], [8.546, 10.215, 20.776], [1.244, 8.52, 24.847], [7.397, 1.528, 21.026], [2.393, 6.769, 24.424], [8.602, 3.202, 20.758], [6.179, 3.268, 23.026], [7.474, 8.471, 20.857], [0.061, 1.496, 17.422], [3.397, 3.297, 20.734], [0.93, 3.267, 23.027], [6.502, 5.015, 24.847], [5.927, 5.098, 19.315], [4.753, 8.539, 21.063], [2.023, 3.548, 15.502], [2.395, 3.267, 24.421], [7.641, 2.527, 16.21], [2.214, 8.554, 20.868], [0.922, 6.769, 23.034], [4.676, 6.721, 19.126], [0.92, 10.27, 23.033], [8.582, 6.734, 20.678], [2.391, 10.27, 24.424], [8.937, 8.519, 24.79], [4.625, 10.362, 19.072], [6.004, 8.454, 19.312], [3.686, 1.52, 24.796], [3.651, 3.266, 22.838], [4.496, 10.135, 16.754], [6.171, 6.77, 23.036], [1.25, 5.017, 24.847], [10.307, 8.52, 23.32], [5.062, 5.017, 23.323], [9.948, 6.695, 19.224], [4.772, 9.781, 14.741], [7.465, 4.884, 20.693], [8.893, 10.27, 22.833], [10.006, 4.99, 21.198], [4.824, 1.364, 21.132], [6.497, 8.518, 24.85], [2.294, 1.515, 20.975], [7.123, 10.325, 19.226], [1.244, 1.523, 24.848], [7.189, 6.76, 19.066], [0.673, 8.491, 19.43], [4.756, 5.082, 21.13], [3.69, 5.018, 24.792], [8.936, 1.514, 24.792], [1.29, 10.228, 16.657], [9.706, 4.342, 16.851], [6.019, 1.406, 19.519], [7.627, 2.708, 18.88], [5.639, 1.541, 17.467], [9.135, 2.802, 17.446], [0.291, 8.843, 17.458], [8.331, 6.959, 16.382], [2.942, 0.833, 13.724], [1.917, 10.357, 19.047], [9.964, 10.318, 19.456], [3.939, 6.356, 15.796], [0.5, 10.266, 15.105], [10.033, 1.623, 21.201], [10.35, 4.68, 13.957], [2.86, 9.06, 16.686], [2.948, 1.096, 16.4], [3.204, 2.408, 14.887], [9.987, 3.326, 19.248], [8.018, 10.486, 14.466]]}, "structure_after_r2SCAN": {"cell_angstrom": [10.5, 10.5, 30.0], "elements": "Si O O Si Si Si Si O O Si Si O Si O O O O O O Si O O Si O O O O Si O Si O Si O O O O O O Si O O O Si O Si O Si Si O Si O Si Si O O Si O O O O O O O Si O Si O O O O O O O O O Hf Hf Hf O O O Hf O Hf O Hf O Hf Hf Hf O O O Hf O O Hf Hf O O Hf Hf O O O Hf O O Hf O O Hf O O O O O Hf Hf O O Hf O O Hf O O Hf Hf O O O O O O O O O O O Hf O O O Nb O Nb O O Nb O Cs O O O Cs O O Cs O O Nb O Cs", "tags": "00011000001101010111011001100101111101110100111110001101111001001010101012121222221222212211211211212121112211121121212211221222211121121121112211111111111111111111", "positions_angstrom": [[0.76, 0.581, 5.843], [4.452, 4.374, 8.009], [8.65, 3.185, 6.732], [3.585, 4.219, 12.202], [10.117, 3.495, 10.164], [4.683, 7.5, 6.543], [5.706, 1.906, 5.936], [0.191, 9.733, 6.55], [2.17, 0.05, 5.191], [8.631, 1.666, 6.143], [6.369, 7.012, 10.576], [4.775, 7.008, 10.26], [9.533, 9.768, 7.693], [4.987, 4.641, 12.874], [4.379, 6.017, 5.93], [0.856, 7.312, 11.399], [1.183, 1.844, 6.769], [0.846, 10.056, 11.379], [7.002, 2.99, 12.508], [7.857, 2.0, 11.537], [5.341, 3.475, 5.671], [5.396, 10.035, 9.392], [6.619, 4.653, 12.751], [3.704, 10.429, 7.446], [3.813, 7.754, 7.899], [4.792, 10.139, 12.053], [0.542, 4.597, 10.948], [9.352, 4.511, 7.336], [2.787, 3.875, 6.032], [1.558, 5.882, 11.0], [4.206, 8.718, 5.552], [5.682, 2.275, 16.484], [9.975, 10.095, 9.248], [5.664, 3.702, 17.263], [4.615, 2.398, 15.271], [6.797, 0.884, 11.002], [7.197, 1.58, 5.393], [6.68, 8.555, 11.153], [3.597, 3.402, 9.106], [6.81, 5.756, 11.482], [8.646, 0.603, 7.386], [8.668, 3.187, 10.806], [1.56, 3.396, 6.98], [2.054, 3.38, 8.525], [3.444, 7.397, 9.427], [2.588, 5.541, 12.205], [1.743, 8.708, 11.41], [3.702, 9.831, 13.241], [2.691, 8.683, 10.076], [7.62, 7.162, 7.691], [9.89, 1.242, 5.15], [4.726, 0.668, 8.476], [5.925, 10.007, 10.934], [2.905, 3.104, 13.098], [8.622, 8.436, 7.688], [10.302, 0.503, 10.582], [7.189, 6.854, 9.196], [3.967, 1.82, 9.326], [3.77, 3.956, 10.599], [9.582, 4.357, 8.932], [0.354, 4.46, 6.701], [9.122, 0.883, 11.705], [4.675, 0.869, 5.216], [4.265, 4.461, 6.385], [7.411, 5.185, 13.981], [3.661, 10.243, 5.821], [2.359, 6.169, 9.596], [8.454, 5.859, 7.107], [2.735, 8.626, 12.69], [5.608, 1.663, 7.553], [0.302, 2.001, 10.092], [6.298, 7.531, 6.804], [4.455, 2.473, 19.262], [5.876, 0.788, 24.643], [5.299, 8.076, 17.142], [4.438, 0.787, 23.117], [0.246, 0.781, 19.357], [9.694, 4.282, 23.113], [5.551, 9.536, 22.83], [8.321, 4.281, 24.581], [3.025, 6.042, 22.637], [9.688, 0.786, 23.114], [9.4, 7.725, 20.958], [4.436, 7.788, 23.122], [3.023, 9.54, 22.634], [7.024, 9.535, 24.215], [8.283, 2.527, 22.629], [2.781, 6.084, 20.481], [7.026, 6.035, 24.215], [7.027, 2.532, 24.213], [1.386, 5.983, 18.937], [1.442, 2.595, 19.017], [3.065, 7.792, 24.595], [0.275, 4.326, 19.407], [1.664, 4.318, 20.848], [8.277, 6.037, 22.63], [2.777, 9.545, 20.46], [8.002, 9.491, 20.562], [0.624, 7.787, 24.642], [6.806, 0.816, 20.858], [1.774, 6.037, 24.219], [8.05, 2.472, 20.55], [5.56, 2.535, 22.822], [6.904, 7.757, 20.677], [-0.404, 0.798, 17.198], [2.836, 2.566, 20.523], [0.31, 2.534, 22.822], [5.882, 4.283, 24.642], [5.377, 4.409, 19.156], [4.164, 7.838, 20.851], [1.564, 3.017, 15.437], [1.776, 2.534, 24.216], [7.214, 1.898, 15.984], [1.636, 7.843, 20.638], [0.303, 6.036, 22.829], [4.118, 6.018, 18.932], [0.301, 9.538, 22.828], [8.027, 6.022, 20.478], [1.772, 9.538, 24.219], [8.317, 7.787, 24.585], [4.098, 9.724, 18.867], [5.452, 7.748, 19.134], [3.067, 0.787, 24.591], [3.032, 2.533, 22.633], [4.104, 9.574, 16.58], [5.552, 6.038, 22.831], [0.63, 4.284, 24.642], [9.688, 7.787, 23.115], [4.443, 4.284, 23.118], [9.399, 5.996, 19.022], [4.548, 9.496, 14.584], [6.907, 4.15, 20.484], [8.273, 9.537, 22.628], [9.43, 4.267, 20.98], [4.233, 0.666, 20.94], [5.877, 7.786, 24.645], [1.703, 0.79, 20.792], [6.581, 9.603, 19.046], [0.624, 0.79, 24.643], [6.634, 6.065, 18.896], [0.132, 7.773, 19.2], [4.165, 4.356, 20.93], [3.07, 4.286, 24.587], [8.317, 0.782, 24.588], [0.9, 9.577, 16.433], [9.293, 3.678, 16.713], [5.495, 0.709, 19.351], [7.156, 1.908, 18.685], [5.211, 0.881, 17.266], [8.691, 2.126, 17.236], [-0.094, 8.151, 17.203], [7.95, 6.462, 16.363], [2.691, 0.552, 13.451], [1.411, 9.665, 18.823], [9.426, 9.57, 19.221], [3.657, 5.781, 15.677], [0.181, 9.608, 14.846], [9.435, 0.862, 20.983], [10.229, 4.571, 13.954], [2.485, 8.467, 16.394], [2.53, 0.525, 16.191], [2.802, 1.963, 14.79], [9.468, 2.59, 19.064], [7.821, 9.707, 14.145]]}, "run_times": ["melt and quench of 2 cells with the learned potential PET-MAD, 64 runs (164 atoms): 2,175 to 7,073 s each on 4 vCPUs (AMD EPYC, Intel Xeon).", "r²SCAN relaxation, 127 runs (164 atoms): 113 to 1,420 s each on 16 vCPUs (AMD EPYC, Intel Xeon).", "HSE06 single point, 4 runs (164 atoms): 481 to 994 s each on 16 vCPUs (AMD EPYC, Intel Xeon)."]}